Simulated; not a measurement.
{"formula": "Y3Zr3RuBi2", "space_group": "P-62m", "property": "Bader charges", "method": {"name": "r²SCAN+rVV10, with Bader's analysis of the density", "program": "our DFT code", "known_error": "In our tests on over 100 crystals, our DFT code's and VASP's mean charges of an element differed by 0.01 e in the median, and by about 0.3 e at most, in perchlorates, where our DFT code's match a calculation with all the electrons."}, "notes": ["A Bader charge is not an oxidation state: in a salt it's usually smaller, and in an alloy it also counts how the atoms share the space.", "Our own script averages the atoms' charges, and gives any maximum of the density on a bond between two like atoms of a non-metal or metalloid to those atoms.", "Electrons between the atoms, as in an electride, count as an atom's unless the density has a maximum there.", "The values leave out spin–orbit coupling."], "caution": "The crystal's structure or ground state is in some doubt; see the notes after the results.", "values": {"mean_charges_e": {"Y": 1.48, "Zr": 0.81, "Ru": -3.03, "Bi": -1.92}, "mean_basin_volumes_Å3": {"Y": 17.8, "Zr": 21.1, "Ru": 33.4, "Bi": 39.2}}, "structure": {"cell": {"a": 8.043, "c": 4.077}, "sites": [["Y", "3f", 0.3978, 0, 0], ["Zr", "3g", 0.7735, 0, 0.5], ["Ru", "1a", 0, 0, 0], ["Bi", "2d", "1/3", "2/3", 0.5]], "relaxed_in": "r²SCAN+rVV10", "starting_structure": "a calculated one from the Open Quantum Materials Database"}, "ground_state": {"method": "r²SCAN+rVV10", "program": "our DFT code", "energy_above_hull_meV_per_atom": 97, "magnetic_order": "ferromagnetic"}, "notes_on_the_results": {"notes": ["The remaining notes are on the crystal's structure and ground state.", "DFT often gives a metal weak moments that the real one lacks, so this one's may not be real."]}, "run_times": {"this_property": ["Our DFT code, r²SCAN+rVV10 single point with Bader charges (9 atoms, 432 k-points, spin-polarised): 45 s on 16 vCPUs (AMD EPYC)."]}}